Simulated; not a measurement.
{"material": "amorphous SiO₂/largely crystalline HfO₂ with an oxide layer of 50% V and 50% W", "family": "dipole layers between amorphous silica and largely crystalline hafnia", "design": {"dopant": "V", "codopant": "W", "share": 50}, "added_cations_1e14_per_cm2": {"V": 3.63, "W": 3.63}, "method": "Learned potentials made this structure. NEP89 quenched the two films, and PET-MAD relaxed them, and then, with every mass set to 25 u, melted the middle of the stack at 5000 K, held it at 3200 K for 4.5 ps, cooled it to 1400 K in 9 ps and then to 100 K, and relaxed it. r²SCAN at 500 eV (PAW, Γ point, dipole correction) then relaxed it for up to 12 steps, towards 0.12 eV/Å. Atoms tagged 0 stayed where the potentials put them, and those tagged 2 moved as one body. The undoped stacks' and crystalline oxides' values were calculated beforehand in the DFT code, with the same PAW files. A threshold shift is the vacuum step of a blank, which is the same stack with a layer of HfO₂, less this stack's. Each film's order is measured by the strongest Bragg peak of its outermost 12 cations, which is 1 in a perfect crystal. With only that many atoms, even a glass has a sizeable peak by chance. They are mostly atoms that are held during the melt, so either film can be less ordered nearer the layer. A cell counts only if a chain of bonds to oxygen joins the silica to the hafnia. By our own rule, a bond is within 1.25 times the sum of two covalent radii, or 3.1 Å for Ag, Cd, Hg, Tl, Pb, Bi and Po. This test wasn't applied to the blank's cells, or to those of the check against measurements.", "check_against_measurements": "This method missed its check: for six elements, differences between mean shifts were 0.32 V off, where 0.25 was allowed and predicting no change gives 0.44. That supports a large change's direction, and not its size. The other quantities are unchecked. No measured shift was compared for V. No measured shift was compared for W.", "limits": "There is no silicon channel, gate metal or fixed charge, and the layer was put at the interface by hand. The potentials have no explicit long-range electrostatics. PET-MAD's energies favour large dipoles more than r²SCAN's do, so it probably exaggerates differences between layers. The slab's free faces can set its gap. The melt's height is fixed by an assumed volume for each oxide, which the added thickness mostly repeats.", "zero_of_the_shifts": "The blank only adds HfO₂ to HfO₂, which should shift nothing, yet its vacuum step lies 0.26 ± 0.05 V from that of the stack with no layer, for an unknown cause. So the zero of these shifts is unsure by about that much, and those from the blank were mostly more negative than the measured ones. This layer's mean shift is negative from the blank and positive from the stack with no layer, so the calculation doesn't show which way it moves a threshold.", "threshold_shift_of_all_cells_V": {"mean": -0.227, "standard_error": 0.069, "cells": 107, "mean_from_the_stack_with_no_layer": 0.031}, "r2SCAN": {"vacuum_step_hafnia_less_silica_eV": -0.836, "slab_gap_eV": 1.437, "highest_filled_state_shares": {"O": 0.95, "Si": 0.0, "Hf": 0.05, "V": 0.0, "W": 0.0}, "lowest_empty_state_shares": {"O": 0.27, "Si": 0.01, "Hf": 0.0, "V": 0.7, "W": 0.01}, "threshold_shift_V": -0.782, "largest_force_left_eV_per_angstrom": 0.098, "dopants": {"V": {"effective_coordination_number": 3.81, "oxygen_bond_angstrom": 1.702, "share_of_its_oxygens_on_Si": 0.4, "share_of_its_oxygens_on_Hf": 0.27}, "W": {"effective_coordination_number": 4.12, "oxygen_bond_angstrom": 1.812, "share_of_its_oxygens_on_Si": 0.06, "share_of_its_oxygens_on_Hf": 0.53}}, "strongest_Bragg_peak_of_the_outermost": {"Hf": 1.0, "Si": 0.66}, "fewest_bonds_to_cut_to_part_the_films": 4, "Si_O_Si_bridges": 44, "oxygens_on_one_Si": 8, "O_O_bonds": 0}, "structure_from_the_learned_potentials": {"cell_angstrom": [10.5, 10.5, 30.0], "elements": "O O O O Si O Si O O O O O Si O O Si Si Si O Si Si O O O Si O Si O O Si O O O Si O O O O O Si Si O O Si O O O O O Si Si O O O O O O Si Si O Si O O O Si Si O O Si O O Si O O Hf Hf O O O O O O O O O Hf Hf O Hf O Hf Hf Hf Hf O O Hf O Hf O O O O O O O O Hf Hf O Hf Hf Hf O O O Hf O O O O O O Hf O Hf O O O O O O Hf Hf O O O Hf O O O O Hf Hf V W O O O O O O W O W O O O O O V O O W O V O O O O O O O V", "tags": "101100001101111010111001000011101101111100010001011101000000111001010010112112121122211212111222212212111212222211222221211211111212212111122212111111111111111111111111111111", "positions_angstrom": [[5.475, 6.255, 9.827], [8.443, 6.073, 7.638], [9.423, 6.199, 10.293], [5.657, 10.421, 11.828], [9.724, 2.888, 8.119], [2.887, 0.908, 7.824], [4.263, 3.494, 6.791], [10.034, 6.24, 5.628], [3.02, 6.551, 10.507], [1.867, 10.483, 11.889], [4.219, 4.968, 6.125], [1.098, 5.294, 11.619], [3.435, 1.806, 9.083], [1.581, 7.882, 12.201], [3.396, 5.495, 16.874], [7.697, 0.242, 5.649], [1.423, 1.495, 11.496], [8.454, 5.959, 6.005], [7.72, 1.637, 11.409], [6.281, 5.193, 10.727], [7.904, 6.258, 13.247], [3.634, 6.554, 7.986], [2.22, 6.694, 5.822], [10.363, 1.305, 11.179], [1.938, 1.7, 6.737], [7.77, 4.581, 5.414], [6.352, 8.117, 5.908], [4.83, 7.526, 5.764], [7.418, 4.653, 9.666], [5.274, 10.031, 10.265], [9.422, 3.739, 11.415], [3.028, 2.708, 6.035], [8.913, 8.812, 8.805], [8.773, 5.375, 9.052], [8.655, 2.882, 6.932], [9.004, 2.049, 9.269], [7.747, 7.839, 13.544], [6.978, 5.95, 11.957], [2.338, 2.077, 10.281], [9.096, 2.243, 10.862], [7.491, 9.409, 8.292], [9.236, 10.458, 5.205], [0.541, 7.594, 7.723], [0.913, 9.19, 11.567], [6.641, 9.567, 5.176], [3.904, 3.24, 8.384], [10.012, 4.357, 8.754], [6.725, 9.856, 9.612], [6.643, 8.289, 7.491], [4.132, 7.077, 9.483], [9.994, 5.269, 11.534], [9.825, 4.667, 16.726], [7.672, 0.173, 7.283], [0.826, 9.088, 9.939], [0.144, 10.117, 7.49], [0.609, 8.67, 5.322], [5.844, 3.1, 6.62], [0.024, 8.908, 8.571], [0.727, 7.261, 6.122], [7.322, 1.73, 5.097], [2.219, 6.435, 11.891], [5.327, 4.043, 11.457], [4.407, 8.684, 9.857], [1.306, 0.767, 5.565], [0.179, 10.134, 5.86], [6.793, 0.893, 12.5], [0.671, 2.4, 7.538], [9.456, 5.962, 12.875], [3.73, 6.478, 6.389], [7.495, 7.1, 5.362], [4.597, 0.894, 9.716], [7.357, 3.101, 6.003], [8.069, 4.87, 18.509], [3.66, 2.342, 13.679], [7.494, 7.166, 24.475], [1.058, 3.443, 20.772], [2.143, 4.255, 14.85], [8.642, 1.917, 24.903], [9.637, 9.27, 14.897], [8.968, 3.668, 23.09], [10.254, 1.826, 21.245], [10.393, 8.822, 21.261], [3.392, 5.413, 24.901], [0.994, 3.664, 22.897], [0.955, 8.916, 24.856], [1.035, 0.087, 20.847], [8.853, 1.334, 19.418], [8.643, 8.915, 24.903], [6.424, 3.826, 20.82], [6.242, 3.669, 22.89], [3.926, 8.739, 19.517], [3.789, 2.154, 19.306], [0.926, 7.171, 20.617], [7.494, 3.667, 24.477], [3.398, 8.92, 24.9], [6.201, 8.918, 24.844], [4.834, 8.919, 23.37], [6.211, 2.168, 13.368], [10.085, 8.917, 23.381], [3.397, 1.917, 24.899], [7.603, 5.401, 21.064], [3.713, 3.667, 23.082], [7.606, 2.266, 20.736], [2.339, 9.094, 20.606], [2.288, 1.724, 20.752], [3.718, 7.167, 23.09], [5.01, 4.502, 14.269], [4.833, 1.919, 23.37], [7.497, 0.165, 24.476], [0.953, 1.918, 24.858], [10.085, 1.918, 23.382], [2.247, 3.665, 24.48], [6.28, 0.39, 20.653], [0.118, 0.266, 19.105], [8.966, 7.17, 23.085], [6.197, 5.418, 24.847], [2.247, 7.167, 24.481], [6.244, 7.165, 22.888], [0.996, 7.17, 22.896], [4.998, 5.513, 21.219], [3.717, 0.169, 23.083], [2.638, 4.014, 19.58], [4.551, 0.178, 19.446], [2.252, 0.166, 24.482], [7.722, 0.126, 13.559], [6.458, 6.962, 20.852], [2.724, 6.834, 19.67], [2.118, 1.551, 18.127], [5.045, 2.056, 21.185], [0.949, 5.421, 24.848], [3.116, 6.012, 13.171], [8.639, 5.419, 24.9], [4.831, 5.416, 23.372], [3.95, 5.405, 18.84], [6.201, 1.92, 24.844], [5.345, 8.892, 21.123], [0.346, 5.356, 21.291], [7.745, 4.763, 16.324], [5.355, 0.056, 15.498], [8.97, 0.167, 23.09], [0.996, 0.166, 22.901], [6.245, 0.166, 22.89], [6.114, 1.443, 16.833], [10.081, 5.42, 23.376], [5.01, 3.386, 13.122], [0.692, 0.881, 17.246], [6.925, 1.094, 18.583], [7.658, 7.666, 19.331], [10.463, 6.411, 18.952], [1.318, 2.538, 12.761], [8.309, 6.977, 16.662], [1.298, 1.724, 15.507], [6.934, 7.312, 17.698], [3.53, 9.028, 17.502], [4.212, 9.18, 15.838], [1.714, 6.98, 15.344], [9.449, 1.463, 17.327], [4.452, 2.134, 17.381], [10.233, 3.44, 19.226], [7.086, 2.96, 16.149], [2.067, 2.676, 14.328], [5.204, 7.098, 19.116], [4.426, 7.423, 15.178], [3.087, 6.046, 15.13], [0.893, 9.758, 16.807], [9.748, 4.933, 18.395], [9.91, 9.283, 12.172], [6.141, 8.749, 17.053], [2.896, 9.697, 14.896], [7.542, 5.322, 14.468], [8.109, 10.266, 20.356], [6.076, 5.753, 17.149], [5.194, 3.818, 19.196], [8.819, 9.234, 13.569]]}, "structure_after_r2SCAN": {"cell_angstrom": [10.5, 10.5, 30.0], "elements": "O O O O Si O Si O O O O O Si O O Si Si Si O Si Si O O O Si O Si O O Si O O O Si O O O O O Si Si O O Si O O O O O Si Si O O O O O O Si Si O Si O O O Si Si O O Si O O Si O O Hf Hf O O O O O O O O O Hf Hf O Hf O Hf Hf Hf Hf O O Hf O Hf O O O O O O O O Hf Hf O Hf Hf Hf O O O Hf O O O O O O Hf O Hf O O O O O O Hf Hf O O O Hf O O O O Hf Hf V W O O O O O O W O W O O O O O V O O W O V O O O O O O O V", "tags": "101100001101111010111001000011101101111100010001011101000000111001010010112112121122211212111222212212111212222211222221211211111212212111122212111111111111111111111111111111", "positions_angstrom": [[5.519, 6.284, 9.829], [8.443, 6.073, 7.638], [9.459, 6.179, 10.291], [5.654, 10.382, 11.819], [9.724, 2.888, 8.119], [2.887, 0.908, 7.824], [4.263, 3.494, 6.791], [10.034, 6.24, 5.628], [3.052, 6.482, 10.465], [1.89, 10.419, 11.871], [4.219, 4.968, 6.125], [1.144, 5.209, 11.559], [3.442, 1.801, 9.08], [1.663, 7.791, 12.172], [3.792, 5.257, 16.73], [7.697, 0.242, 5.649], [1.425, 1.42, 11.464], [8.454, 5.959, 6.005], [7.743, 1.564, 11.368], [6.332, 5.213, 10.712], [7.978, 6.142, 13.251], [3.634, 6.554, 7.986], [2.22, 6.694, 5.822], [10.371, 1.226, 11.128], [1.938, 1.7, 6.737], [7.77, 4.581, 5.414], [6.352, 8.117, 5.908], [4.83, 7.526, 5.764], [7.44, 4.655, 9.643], [5.264, 10.015, 10.256], [9.434, 3.687, 11.398], [3.028, 2.708, 6.035], [8.912, 8.813, 8.805], [8.788, 5.382, 9.048], [8.655, 2.882, 6.932], [9.009, 2.031, 9.249], [7.834, 7.7, 13.685], [7.039, 5.962, 11.939], [2.34, 2.04, 10.27], [9.116, 2.191, 10.842], [7.491, 9.409, 8.292], [9.236, 10.458, 5.205], [0.541, 7.594, 7.723], [0.964, 9.1, 11.577], [6.641, 9.567, 5.176], [3.904, 3.24, 8.384], [10.012, 4.357, 8.754], [6.715, 9.844, 9.605], [6.643, 8.289, 7.491], [4.152, 7.064, 9.473], [10.042, 5.21, 11.502], [10.21, 4.414, 16.453], [7.672, 0.173, 7.283], [0.82, 9.044, 9.948], [0.144, 10.117, 7.49], [0.609, 8.67, 5.322], [5.844, 3.1, 6.62], [0.024, 8.908, 8.571], [0.727, 7.261, 6.122], [7.322, 1.73, 5.097], [2.279, 6.331, 11.858], [5.423, 4.016, 11.409], [4.39, 8.677, 9.845], [1.306, 0.767, 5.565], [0.179, 10.134, 5.86], [6.836, 0.811, 12.464], [0.671, 2.4, 7.538], [9.536, 5.919, 12.845], [3.73, 6.478, 6.389], [7.495, 7.1, 5.362], [4.607, 0.89, 9.708], [7.357, 3.101, 6.003], [8.548, 4.535, 18.314], [3.749, 2.278, 13.378], [8.034, 6.91, 24.25], [1.575, 3.198, 20.54], [2.312, 4.097, 14.819], [9.181, 1.66, 24.678], [9.599, 9.312, 14.996], [9.508, 3.411, 22.865], [10.773, 1.578, 20.998], [10.909, 8.567, 21.038], [3.931, 5.156, 24.675], [1.534, 3.407, 22.672], [1.494, 8.659, 24.63], [1.563, -0.163, 20.639], [9.327, 1.021, 19.219], [9.183, 8.658, 24.678], [6.958, 3.565, 20.591], [6.782, 3.412, 22.665], [4.41, 8.482, 19.298], [4.301, 1.881, 19.079], [1.42, 6.916, 20.383], [8.034, 3.41, 24.251], [3.937, 8.663, 24.674], [6.741, 8.661, 24.619], [5.373, 8.662, 23.144], [6.301, 2.086, 13.355], [10.625, 8.66, 23.156], [3.936, 1.66, 24.674], [8.116, 5.161, 20.834], [4.253, 3.41, 22.857], [8.139, 2.017, 20.497], [2.843, 8.837, 20.393], [2.799, 1.461, 20.514], [4.257, 6.911, 22.865], [5.099, 4.377, 14.247], [5.373, 1.662, 23.144], [8.036, -0.091, 24.251], [1.492, 1.662, 24.632], [10.624, 1.661, 23.157], [2.786, 3.409, 24.255], [6.761, 0.105, 20.444], [0.6, -0.052, 18.902], [9.506, 6.913, 22.86], [6.736, 5.161, 24.622], [2.786, 6.91, 24.255], [6.783, 6.909, 22.663], [1.535, 6.913, 22.671], [5.518, 5.262, 20.961], [4.256, -0.087, 22.858], [3.159, 3.74, 19.358], [5.038, -0.096, 19.236], [2.791, -0.09, 24.256], [7.795, 0.004, 13.461], [6.974, 6.713, 20.631], [3.22, 6.575, 19.456], [2.633, 1.204, 17.886], [5.573, 1.792, 20.956], [1.489, 5.164, 24.623], [3.216, 5.854, 13.079], [9.179, 5.163, 24.674], [5.37, 5.16, 23.146], [4.483, 5.14, 18.667], [6.74, 1.663, 24.618], [5.844, 8.631, 20.911], [0.856, 5.102, 21.057], [8.123, 4.456, 16.166], [5.709, -0.207, 15.251], [9.509, -0.09, 22.865], [1.535, -0.091, 22.675], [6.784, -0.091, 22.665], [6.608, 1.091, 16.621], [10.62, 5.163, 23.15], [5.134, 3.319, 13.045], [1.138, 0.563, 17.092], [7.398, 0.776, 18.387], [8.128, 7.427, 19.064], [10.939, 6.144, 18.705], [1.305, 2.462, 12.725], [8.686, 6.692, 16.398], [1.648, 1.485, 15.346], [7.348, 7.08, 17.466], [3.922, 8.797, 17.304], [4.553, 8.946, 15.621], [2.005, 6.794, 15.378], [9.913, 1.203, 17.151], [4.977, 1.83, 17.162], [10.825, 3.221, 18.936], [7.576, 2.622, 15.96], [2.218, 2.56, 14.199], [5.696, 6.872, 18.906], [4.73, 7.176, 14.969], [3.352, 5.847, 15.049], [1.291, 9.469, 16.537], [10.228, 4.67, 18.138], [9.992, 9.162, 12.259], [6.538, 8.521, 16.83], [3.229, 9.454, 14.691], [7.652, 5.05, 14.346], [8.596, 9.976, 20.171], [6.493, 5.473, 17.031], [5.705, 3.535, 18.985], [8.871, 9.121, 13.624]]}, "notes_on_the_results": {"note": "This is one small cell. Its step scatters from cell to cell by 0.6 to 1.2 V, depending on the layer, so only the mean of many is a prediction. A state's shares are as the DFT code divides it among the atoms, and another division would give other shares. In 26 of the 107 cells in the mean, cutting 3 bonds or fewer would part the two films. The other 81 have a mean shift of −0.27 ± 0.08 V."}, "run_times": ["melt and quench of 2 cells with the learned potential PET-MAD, 64 runs (174 atoms): 2,150 to 5,982 s each on 4 vCPUs (AMD EPYC, Intel Xeon).", "r²SCAN relaxation, 128 runs (174 atoms): 134 to 1,128 s each on 16 vCPUs (AMD EPYC, Intel Xeon).", "HSE06 single point (174 atoms): 727 s on 16 vCPUs (AMD EPYC)."]}